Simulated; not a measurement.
{"formula": "AlPO4", "space_group": "P6_222", "property": "elastic stiffness", "method": {"name": "r²SCAN, from the stresses under small strains with the atoms relaxed, at 0 K", "program": "dft", "known_error": "In our tests of r²SCAN on semiconductors and insulators without moments, the bulk modulus was typically 6% from the measured one (167 crystals), and the shear modulus 4%, mostly too high (57)."}, "notes": ["The remaining notes are on the crystal's structure and ground state.", "A real form can lie above another if it is made at high pressure or temperature. DFT can also misrank two forms, as r²SCAN puts rutile above anatase, and hcp Co above bcc.", "The gap in r²SCAN is typically 20 to 30% too narrow, by our tests."], "caution": "Some of these results are doubtful; see the notes after them.", "values": {"bulk_modulus_GPa": null, "shear_modulus_GPa": null, "young_modulus_GPa": null, "poisson_ratio": null, "elastically_stable": null, "elastic_constants_GPa": null, "density_g_per_cm3": 2.37}, "measured": ["Measured on AlPO4 (berlinite, P3121): density 2.65 g/cm³.", "Measured on AlPO4 (phase not stated): density 2.56 g/cm³ (296 K).", "Measured on AlPO4 (berlinite (α-quartz type), P3121): density 2.618 g/cm³ (298 K, X-ray diffraction)."], "structure": {"cell": {"a": 5.123, "c": 11.266}, "sites": [["Al", "3c", 0.5, 0, 0], ["P", "3d", 0.5, 0, 0.5], ["O", "12k", 0.1939, 0.4202, 0.2441]], "relaxed_in": "r²SCAN", "starting_structure": "a measured one from the Crystallography Open Database"}, "ground_state": {"method": "r²SCAN", "program": "dft", "energy_above_hull_meV_per_atom": 13, "magnetic_order": "none"}, "notes_on_the_results": {"notes": ["A strain of about 1% moves atoms by up to 0.31 Å, and that cell ends about 4 meV per atom below the relaxed crystal. So the crystal is unstable, or only a small barrier keeps it from a lower structure, and there are no reliable elastic constants. Atoms of the site O move furthest, one of them roughly along [12−1], under the strain ε₁ = −0.2%, ε₂ = −0.8%, ε₄ = −0.7%, ε₅ = +1.3%, ε₆ = −0.9% (x along a and y in the plane of a and b).", "A linear fit to the stresses all the same gives, in GPa, C₁₁ = 49.7, C₁₂ = 7.4, C₁₃ = 74.4, C₃₃ = 175, C₄₄ = 26.6 (atoms relaxed under strains of about 1%, x along a and y in the plane of a and b). By those the crystal would be mechanically unstable. These numbers may be far off, and don't count as results.", "That fit includes the lower structure's stress, so its numbers aren't this crystal's.", "The remaining notes are on the crystal's structure and ground state.", "Its volume ends 5% larger than in the measured structure from which it began, which is beyond the usual error.", "The crystal lies 13 meV per atom above another structure of this formula, a measured one (COD 9010367) in space group P3_121."]}, "run_times": {"this_property": ["r²SCAN relaxation in a fixed cell for the elastic constants, 4 runs (18 atoms, 108 k-points): from 14 s (4 steps) to 74 s (15 steps) on 16 vCPUs, summing to 2.5 min."]}}